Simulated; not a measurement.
{"series": "A molecule breaks one of a surface atom's bonds (the etchant: COF₂; the proton's relay: none; the atom's end groups: F; the atom's bonds to the solid: 3; the kind of bond: one to the solid)", "what_changes": "the surface and its site", "about": "These values are gathered from the members' own records, and the series may have further members that aren't given here. A pair of members is compared in the methods that have both. The methods disagree on it if two put it in opposite orders, each by more than any stated margin, and it's otherwise too close to tell if one is within that margin. Signs are counted likewise. A percentage is null where the mean size is within the margin. Agreement between methods doesn't show that they're right.", "quantities": [{"quantity": "the barrier from the lowest earlier minimum on the surface to the saddle, in eV", "methods_and_checks": [{"for": ["amorphous SiO₂ with 4.1 F per nm²; site 1; (*O)₃SiF; bond to *O (a back bond)", "amorphous SiO₂ with 4.1 OH per nm²; site 1; (*O)₃SiF; bond to *O (a back bond)", "α-cristobalite SiO₂(101) with 4.9 F per nm²; site 1; (*O)₃SiF; bond to *O (a back bond)", "α-cristobalite SiO₂(101) with 4.9 single silanols per nm²; site 1; (*O)₃SiF; bond to *O (a back bond)", "β-Si₃N₄(0001) with 6.0 F and 6.0 NH per nm²; site 1; (*N)₂(*NH)SiF; bond to *NH (a back bond)"], "about": "Plane-wave PAW DFT on slabs in VASP 6.6.1, with no zero-point terms. A learned potential proposed the structures, r²SCAN+rVV10 converged them, and any other method is a single point on those. Where 17 saddles from the same search were set against experiments, mostly for small molecules on silicon and metals, r²SCAN+rVV10's energy from the gas was off by 0.38 eV on average (70% of their mean size), and too low in 16. Against seven measured activation energies of eliminations from silanes, halodisilanes and germanes in the gas, r²SCAN+rVV10 with zero-point terms was off by 0.18 eV on average (8%), and missed our mark on the changes between like reactions (0.28 eV off, or about 100% of their mean size). On those molecules ωB97M-V (7%) and CCSD(T) (5%) met our marks. The highest step of one atom's removal didn't predict the measured activation energies of eight whole etches of Si and SiO₂, and missed our mark. Three of those, all by halogens or their atoms, had a stage for which no path to a stable product was found, and the other five were off by 0.8 eV on average (about 80%). These checks, and any counts of repeated searches, are from calculations in our DFT code, another code. The quickest 26 of 28 steps that were searched afresh in both codes had the same sort of outcome, though in one a search found only a part of the path. Their r²SCAN+rVV10 barriers and other energies differed by a mean 0.018 eV (under 2%), and by at most 0.05 eV but for two reaction energies (0.13 and 0.28 eV), whose searches probably found different products. The other 2 weren't compared. RPBE has no dispersion term, so can put a state that dispersion binds, as it does a large adsorbed molecule, far too high. The methods' agreement is therefore also counted without it. A value “on a cluster” is a hybrid's on the slab, corrected to the named method on a cluster that is cut from it, and so isn't independent of that hybrid's."}, {"for": ["amorphous Si₃N₄ with 4.3 F and 4.3 NH per nm²; site 1; (*N)₃SiF; bond to *N (a back bond)", "amorphous Si₃N₄ with 4.3 F and 4.3 NH per nm²; site 2; (*N)₂(*NH)SiF; bond to *NH (a back bond)"], "about": "Plane-wave PAW DFT on slabs in VASP 6.6.1, with no zero-point terms. A learned potential proposed the structures, r²SCAN+rVV10 converged them, and any other method is a single point on those. Where 17 saddles from the same search were set against experiments, mostly for small molecules on silicon and metals, r²SCAN+rVV10's energy from the gas was off by 0.38 eV on average (70% of their mean size), and too low in 16. Against seven measured activation energies of eliminations from silanes, halodisilanes and germanes in the gas, r²SCAN+rVV10 with zero-point terms was off by 0.18 eV on average (8%), and missed our mark on the changes between like reactions (0.28 eV off, or about 100% of their mean size). On those molecules ωB97M-V (7%) and CCSD(T) (5%) met our marks. The highest step of one atom's removal didn't predict the measured activation energies of eight whole etches of Si and SiO₂, and missed our mark. Three of those, all by halogens or their atoms, had a stage for which no path to a stable product was found, and the other five were off by 0.8 eV on average (about 80%). These checks, and any counts of repeated searches, are from calculations in our DFT code, another code. The quickest 26 of 28 steps that were searched afresh in both codes had the same sort of outcome, though in one a search found only a part of the path. Their r²SCAN+rVV10 barriers and other energies differed by a mean 0.018 eV (under 2%), and by at most 0.05 eV but for two reaction energies (0.13 and 0.28 eV), whose searches probably found different products. The other 2 weren't compared. RPBE has no dispersion term, so can put a state that dispersion binds, as it does a large adsorbed molecule, far too high. The methods' agreement is therefore also counted without it."}], "members": [{"member": "amorphous SiO₂ with 4.1 F per nm²; site 1; (*O)₃SiF; bond to *O (a back bond)", "note": "Its own record lists a doubt.", "r²SCAN+rVV10": 1.78, "CCSD(T) on a cluster": 2.06, "HSE06-D3(BJ)": 1.98, "rev-vdW-DF2": 1.66, "RPBE": 1.88, "ωB97M-V on a cluster": 1.94}, {"member": "amorphous SiO₂ with 4.1 OH per nm²; site 1; (*O)₃SiF; bond to *O (a back bond)", "note": "Its own record lists a doubt. It counts from a form of the surface 0.24 eV below the prepared one.", "r²SCAN+rVV10": 1.86, "CCSD(T) on a cluster": 2.17, "HSE06-D3(BJ)": 2.08, "rev-vdW-DF2": 1.76, "RPBE": 2.03, "ωB97M-V on a cluster": 2.04}, {"member": "amorphous Si₃N₄ with 4.3 F and 4.3 NH per nm²; site 1; (*N)₃SiF; bond to *N (a back bond)", "note": "Its own record lists a doubt. Its adsorbed state has a molecule bonded to another atom than the reacting one, and a rise from there includes any release of that. Its path starts from an adduct with the surface, whose forming wasn't followed.", "r²SCAN+rVV10": 1.13, "HSE06-D3(BJ)": 1.26, "rev-vdW-DF2": 1.03, "RPBE": 1.12}, {"member": "amorphous Si₃N₄ with 4.3 F and 4.3 NH per nm²; site 2; (*N)₂(*NH)SiF; bond to *NH (a back bond)", "note": "Its own record lists a doubt. Its path passes a lower adduct in which the bond stays as a dative one (intermediate 1, 0.31 eV below the product in r²SCAN+rVV10), and like steps that are written as additions stop at that adduct.", "r²SCAN+rVV10": 1.81, "HSE06-D3(BJ)": 2.02, "rev-vdW-DF2": 1.71, "RPBE": 2.23}, {"member": "α-cristobalite SiO₂(101) with 4.9 F per nm²; site 1; (*O)₃SiF; bond to *O (a back bond)", "r²SCAN+rVV10": 1.88, "CCSD(T) on a cluster": 2.22, "HSE06-D3(BJ)": 2.15, "rev-vdW-DF2": 1.79, "RPBE": 2.22, "ωB97M-V on a cluster": 2.09}, {"member": "α-cristobalite SiO₂(101) with 4.9 single silanols per nm²; site 1; (*O)₃SiF; bond to *O (a back bond)", "r²SCAN+rVV10": 1.91, "CCSD(T) on a cluster": 2.19, "HSE06-D3(BJ)": 2.12, "rev-vdW-DF2": 1.83, "RPBE": 2.2, "ωB97M-V on a cluster": 2.05}, {"member": "β-Si₃N₄(0001) with 6.0 F and 6.0 NH per nm²; site 1; (*N)₂(*NH)SiF; bond to *NH (a back bond)", "note": "Its own record lists a doubt.", "r²SCAN+rVV10": 2.52, "HSE06-D3(BJ)": 2.81, "rev-vdW-DF2": 2.48, "RPBE": 3.14, "ωB97M-V on a cluster": 2.77}], "agreement": {"margin": 0.03, "all methods but CCSD(T) on a cluster and RPBE and ωB97M-V on a cluster": {"on_each_member's_sign": {"agree": 7, "disagree": 0}, "on_each_pair's_order": {"agree": 18, "disagree": 0, "too_close_to_tell": 3}}, "all methods": {"on_each_member's_sign": {"agree": 7, "disagree": 0}, "on_each_pair's_order": {"agree": 14, "disagree": 2, "too_close_to_tell": 5}}, "HSE06-D3(BJ) against r²SCAN+rVV10": {"on_each_member's_sign": {"agree": 7, "disagree": 0}, "on_each_pair's_order": {"agree": 18, "disagree": 0, "too_close_to_tell": 3}, "mean_difference": 0.219, "mean_absolute_difference_as_percent_of_the_mean_size": 11.9, "mean_absolute_difference_in_changes_between_members_as_percent_of_their_mean_size": 14.0}, "rev-vdW-DF2 against r²SCAN+rVV10": {"on_each_member's_sign": {"agree": 7, "disagree": 0}, "on_each_pair's_order": {"agree": 18, "disagree": 0, "too_close_to_tell": 3}, "mean_difference": -0.09, "mean_absolute_difference_as_percent_of_the_mean_size": 4.9, "mean_absolute_difference_in_changes_between_members_as_percent_of_their_mean_size": 6.4}, "RPBE against r²SCAN+rVV10": {"on_each_member's_sign": {"agree": 7, "disagree": 0}, "on_each_pair's_order": {"agree": 15, "disagree": 1, "too_close_to_tell": 5}, "mean_difference": 0.276, "mean_absolute_difference_as_percent_of_the_mean_size": 15.1, "mean_absolute_difference_in_changes_between_members_as_percent_of_their_mean_size": 60.0}, "ωB97M-V on a cluster against r²SCAN+rVV10": {"on_each_member's_sign": {"agree": 5, "disagree": 0}, "on_each_pair's_order": {"agree": 7, "disagree": 0, "too_close_to_tell": 3}, "mean_difference": 0.188, "mean_absolute_difference_as_percent_of_the_mean_size": 9.4, "mean_absolute_difference_in_changes_between_members_as_percent_of_their_mean_size": 17.6}, "CCSD(T) on a cluster against r²SCAN+rVV10": {"on_each_member's_sign": {"agree": 4, "disagree": 0}, "on_each_pair's_order": {"agree": 3, "disagree": 0, "too_close_to_tell": 3}, "mean_difference": 0.303, "mean_absolute_difference_as_percent_of_the_mean_size": 16.3, "mean_absolute_difference_in_changes_between_members_as_percent_of_their_mean_size": 51.2}}}, {"quantity": "the largest rise on the whole way from the reactants to the products, any desorption included, in eV", "methods_and_checks": [{"for": ["amorphous SiO₂ with 4.1 F per nm²; site 1; (*O)₃SiF; bond to *O (a back bond)", "amorphous SiO₂ with 4.1 OH per nm²; site 1; (*O)₃SiF; bond to *O (a back bond)", "α-cristobalite SiO₂(101) with 4.9 F per nm²; site 1; (*O)₃SiF; bond to *O (a back bond)", "α-cristobalite SiO₂(101) with 4.9 single silanols per nm²; site 1; (*O)₃SiF; bond to *O (a back bond)", "β-Si₃N₄(0001) with 6.0 F and 6.0 NH per nm²; site 1; (*N)₂(*NH)SiF; bond to *NH (a back bond)"], "about": "Plane-wave PAW DFT on slabs in VASP 6.6.1, with no zero-point terms. A learned potential proposed the structures, r²SCAN+rVV10 converged them, and any other method is a single point on those. Where 17 saddles from the same search were set against experiments, mostly for small molecules on silicon and metals, r²SCAN+rVV10's energy from the gas was off by 0.38 eV on average (70% of their mean size), and too low in 16. Against seven measured activation energies of eliminations from silanes, halodisilanes and germanes in the gas, r²SCAN+rVV10 with zero-point terms was off by 0.18 eV on average (8%), and missed our mark on the changes between like reactions (0.28 eV off, or about 100% of their mean size). On those molecules ωB97M-V (7%) and CCSD(T) (5%) met our marks. The highest step of one atom's removal didn't predict the measured activation energies of eight whole etches of Si and SiO₂, and missed our mark. Three of those, all by halogens or their atoms, had a stage for which no path to a stable product was found, and the other five were off by 0.8 eV on average (about 80%). These checks, and any counts of repeated searches, are from calculations in our DFT code, another code. The quickest 26 of 28 steps that were searched afresh in both codes had the same sort of outcome, though in one a search found only a part of the path. Their r²SCAN+rVV10 barriers and other energies differed by a mean 0.018 eV (under 2%), and by at most 0.05 eV but for two reaction energies (0.13 and 0.28 eV), whose searches probably found different products. The other 2 weren't compared. RPBE has no dispersion term, so can put a state that dispersion binds, as it does a large adsorbed molecule, far too high. The methods' agreement is therefore also counted without it. A value “on a cluster” is a hybrid's on the slab, corrected to the named method on a cluster that is cut from it, and so isn't independent of that hybrid's."}, {"for": ["amorphous Si₃N₄ with 4.3 F and 4.3 NH per nm²; site 1; (*N)₃SiF; bond to *N (a back bond)", "amorphous Si₃N₄ with 4.3 F and 4.3 NH per nm²; site 2; (*N)₂(*NH)SiF; bond to *NH (a back bond)"], "about": "Plane-wave PAW DFT on slabs in VASP 6.6.1, with no zero-point terms. A learned potential proposed the structures, r²SCAN+rVV10 converged them, and any other method is a single point on those. Where 17 saddles from the same search were set against experiments, mostly for small molecules on silicon and metals, r²SCAN+rVV10's energy from the gas was off by 0.38 eV on average (70% of their mean size), and too low in 16. Against seven measured activation energies of eliminations from silanes, halodisilanes and germanes in the gas, r²SCAN+rVV10 with zero-point terms was off by 0.18 eV on average (8%), and missed our mark on the changes between like reactions (0.28 eV off, or about 100% of their mean size). On those molecules ωB97M-V (7%) and CCSD(T) (5%) met our marks. The highest step of one atom's removal didn't predict the measured activation energies of eight whole etches of Si and SiO₂, and missed our mark. Three of those, all by halogens or their atoms, had a stage for which no path to a stable product was found, and the other five were off by 0.8 eV on average (about 80%). These checks, and any counts of repeated searches, are from calculations in our DFT code, another code. The quickest 26 of 28 steps that were searched afresh in both codes had the same sort of outcome, though in one a search found only a part of the path. Their r²SCAN+rVV10 barriers and other energies differed by a mean 0.018 eV (under 2%), and by at most 0.05 eV but for two reaction energies (0.13 and 0.28 eV), whose searches probably found different products. The other 2 weren't compared. RPBE has no dispersion term, so can put a state that dispersion binds, as it does a large adsorbed molecule, far too high. The methods' agreement is therefore also counted without it."}], "members": [{"member": "amorphous SiO₂ with 4.1 F per nm²; site 1; (*O)₃SiF; bond to *O (a back bond)", "note": "Its own record lists a doubt.", "r²SCAN+rVV10": 1.78, "CCSD(T) on a cluster": 2.06, "HSE06-D3(BJ)": 1.98, "rev-vdW-DF2": 1.66, "RPBE": 2.3, "ωB97M-V on a cluster": 1.94}, {"member": "amorphous SiO₂ with 4.1 OH per nm²; site 1; (*O)₃SiF; bond to *O (a back bond)", "note": "Its own record lists a doubt. It counts from a form of the surface 0.24 eV below the prepared one.", "r²SCAN+rVV10": 1.86, "CCSD(T) on a cluster": 2.17, "HSE06-D3(BJ)": 2.08, "rev-vdW-DF2": 1.76, "RPBE": 2.23, "ωB97M-V on a cluster": 2.04}, {"member": "amorphous Si₃N₄ with 4.3 F and 4.3 NH per nm²; site 1; (*N)₃SiF; bond to *N (a back bond)", "note": "Its own record lists a doubt. Its adsorbed state has a molecule bonded to another atom than the reacting one, and a rise from there includes any release of that. Its path starts from an adduct with the surface, whose forming wasn't followed.", "r²SCAN+rVV10": 1.13, "HSE06-D3(BJ)": 1.26, "rev-vdW-DF2": 1.03, "RPBE": 1.53}, {"member": "amorphous Si₃N₄ with 4.3 F and 4.3 NH per nm²; site 2; (*N)₂(*NH)SiF; bond to *NH (a back bond)", "note": "Its own record lists a doubt. Its path passes a lower adduct in which the bond stays as a dative one (intermediate 1, 0.31 eV below the product in r²SCAN+rVV10), and like steps that are written as additions stop at that adduct.", "r²SCAN+rVV10": 1.81, "HSE06-D3(BJ)": 2.02, "rev-vdW-DF2": 1.71, "RPBE": 2.32}, {"member": "α-cristobalite SiO₂(101) with 4.9 F per nm²; site 1; (*O)₃SiF; bond to *O (a back bond)", "r²SCAN+rVV10": 1.88, "CCSD(T) on a cluster": 2.22, "HSE06-D3(BJ)": 2.15, "rev-vdW-DF2": 1.79, "RPBE": 2.35, "ωB97M-V on a cluster": 2.09}, {"member": "α-cristobalite SiO₂(101) with 4.9 single silanols per nm²; site 1; (*O)₃SiF; bond to *O (a back bond)", "r²SCAN+rVV10": 1.91, "CCSD(T) on a cluster": 2.19, "HSE06-D3(BJ)": 2.12, "rev-vdW-DF2": 1.83, "RPBE": 2.2, "ωB97M-V on a cluster": 2.05}, {"member": "β-Si₃N₄(0001) with 6.0 F and 6.0 NH per nm²; site 1; (*N)₂(*NH)SiF; bond to *NH (a back bond)", "note": "Its own record lists a doubt.", "r²SCAN+rVV10": 2.52, "HSE06-D3(BJ)": 2.81, "rev-vdW-DF2": 2.48, "RPBE": 3.29, "ωB97M-V on a cluster": 2.77}], "agreement": {"margin": 0.03, "all methods but CCSD(T) on a cluster and RPBE and ωB97M-V on a cluster": {"on_each_member's_sign": {"agree": 7, "disagree": 0}, "on_each_pair's_order": {"agree": 18, "disagree": 0, "too_close_to_tell": 3}}, "all methods": {"on_each_member's_sign": {"agree": 7, "disagree": 0}, "on_each_pair's_order": {"agree": 12, "disagree": 5, "too_close_to_tell": 4}}, "HSE06-D3(BJ) against r²SCAN+rVV10": {"on_each_member's_sign": {"agree": 7, "disagree": 0}, "on_each_pair's_order": {"agree": 18, "disagree": 0, "too_close_to_tell": 3}, "mean_difference": 0.219, "mean_absolute_difference_as_percent_of_the_mean_size": 11.9, "mean_absolute_difference_in_changes_between_members_as_percent_of_their_mean_size": 14.0}, "rev-vdW-DF2 against r²SCAN+rVV10": {"on_each_member's_sign": {"agree": 7, "disagree": 0}, "on_each_pair's_order": {"agree": 18, "disagree": 0, "too_close_to_tell": 3}, "mean_difference": -0.09, "mean_absolute_difference_as_percent_of_the_mean_size": 4.9, "mean_absolute_difference_in_changes_between_members_as_percent_of_their_mean_size": 6.4}, "RPBE against r²SCAN+rVV10": {"on_each_member's_sign": {"agree": 7, "disagree": 0}, "on_each_pair's_order": {"agree": 12, "disagree": 4, "too_close_to_tell": 5}, "mean_difference": 0.476, "mean_absolute_difference_as_percent_of_the_mean_size": 25.8, "mean_absolute_difference_in_changes_between_members_as_percent_of_their_mean_size": 41.1}, "ωB97M-V on a cluster against r²SCAN+rVV10": {"on_each_member's_sign": {"agree": 5, "disagree": 0}, "on_each_pair's_order": {"agree": 7, "disagree": 0, "too_close_to_tell": 3}, "mean_difference": 0.188, "mean_absolute_difference_as_percent_of_the_mean_size": 9.4, "mean_absolute_difference_in_changes_between_members_as_percent_of_their_mean_size": 17.6}, "CCSD(T) on a cluster against r²SCAN+rVV10": {"on_each_member's_sign": {"agree": 4, "disagree": 0}, "on_each_pair's_order": {"agree": 3, "disagree": 0, "too_close_to_tell": 3}, "mean_difference": 0.303, "mean_absolute_difference_as_percent_of_the_mean_size": 16.3, "mean_absolute_difference_in_changes_between_members_as_percent_of_their_mean_size": 51.2}}}, {"quantity": "the saddle's energy from the gas, in eV", "methods_and_checks": [{"for": ["amorphous SiO₂ with 4.1 F per nm²; site 1; (*O)₃SiF; bond to *O (a back bond)", "amorphous SiO₂ with 4.1 OH per nm²; site 1; (*O)₃SiF; bond to *O (a back bond)", "α-cristobalite SiO₂(101) with 4.9 F per nm²; site 1; (*O)₃SiF; bond to *O (a back bond)", "α-cristobalite SiO₂(101) with 4.9 single silanols per nm²; site 1; (*O)₃SiF; bond to *O (a back bond)", "β-Si₃N₄(0001) with 6.0 F and 6.0 NH per nm²; site 1; (*N)₂(*NH)SiF; bond to *NH (a back bond)"], "about": "Plane-wave PAW DFT on slabs in VASP 6.6.1, with no zero-point terms. A learned potential proposed the structures, r²SCAN+rVV10 converged them, and any other method is a single point on those. Where 17 saddles from the same search were set against experiments, mostly for small molecules on silicon and metals, r²SCAN+rVV10's energy from the gas was off by 0.38 eV on average (70% of their mean size), and too low in 16. Against seven measured activation energies of eliminations from silanes, halodisilanes and germanes in the gas, r²SCAN+rVV10 with zero-point terms was off by 0.18 eV on average (8%), and missed our mark on the changes between like reactions (0.28 eV off, or about 100% of their mean size). On those molecules ωB97M-V (7%) and CCSD(T) (5%) met our marks. The highest step of one atom's removal didn't predict the measured activation energies of eight whole etches of Si and SiO₂, and missed our mark. Three of those, all by halogens or their atoms, had a stage for which no path to a stable product was found, and the other five were off by 0.8 eV on average (about 80%). These checks, and any counts of repeated searches, are from calculations in our DFT code, another code. The quickest 26 of 28 steps that were searched afresh in both codes had the same sort of outcome, though in one a search found only a part of the path. Their r²SCAN+rVV10 barriers and other energies differed by a mean 0.018 eV (under 2%), and by at most 0.05 eV but for two reaction energies (0.13 and 0.28 eV), whose searches probably found different products. The other 2 weren't compared. RPBE has no dispersion term, so can put a state that dispersion binds, as it does a large adsorbed molecule, far too high. The methods' agreement is therefore also counted without it. A value “on a cluster” is a hybrid's on the slab, corrected to the named method on a cluster that is cut from it, and so isn't independent of that hybrid's."}, {"for": ["amorphous Si₃N₄ with 4.3 F and 4.3 NH per nm²; site 1; (*N)₃SiF; bond to *N (a back bond)", "amorphous Si₃N₄ with 4.3 F and 4.3 NH per nm²; site 2; (*N)₂(*NH)SiF; bond to *NH (a back bond)"], "about": "Plane-wave PAW DFT on slabs in VASP 6.6.1, with no zero-point terms. A learned potential proposed the structures, r²SCAN+rVV10 converged them, and any other method is a single point on those. Where 17 saddles from the same search were set against experiments, mostly for small molecules on silicon and metals, r²SCAN+rVV10's energy from the gas was off by 0.38 eV on average (70% of their mean size), and too low in 16. Against seven measured activation energies of eliminations from silanes, halodisilanes and germanes in the gas, r²SCAN+rVV10 with zero-point terms was off by 0.18 eV on average (8%), and missed our mark on the changes between like reactions (0.28 eV off, or about 100% of their mean size). On those molecules ωB97M-V (7%) and CCSD(T) (5%) met our marks. The highest step of one atom's removal didn't predict the measured activation energies of eight whole etches of Si and SiO₂, and missed our mark. Three of those, all by halogens or their atoms, had a stage for which no path to a stable product was found, and the other five were off by 0.8 eV on average (about 80%). These checks, and any counts of repeated searches, are from calculations in our DFT code, another code. The quickest 26 of 28 steps that were searched afresh in both codes had the same sort of outcome, though in one a search found only a part of the path. Their r²SCAN+rVV10 barriers and other energies differed by a mean 0.018 eV (under 2%), and by at most 0.05 eV but for two reaction energies (0.13 and 0.28 eV), whose searches probably found different products. The other 2 weren't compared. RPBE has no dispersion term, so can put a state that dispersion binds, as it does a large adsorbed molecule, far too high. The methods' agreement is therefore also counted without it."}], "members": [{"member": "amorphous SiO₂ with 4.1 F per nm²; site 1; (*O)₃SiF; bond to *O (a back bond)", "note": "Its own record lists a doubt.", "r²SCAN+rVV10": 1.37, "CCSD(T) on a cluster": 1.75, "HSE06-D3(BJ)": 1.69, "rev-vdW-DF2": 1.36, "RPBE": 2.3, "ωB97M-V on a cluster": 1.62}, {"member": "amorphous SiO₂ with 4.1 OH per nm²; site 1; (*O)₃SiF; bond to *O (a back bond)", "note": "Its own record lists a doubt. It counts from a form of the surface 0.24 eV below the prepared one.", "r²SCAN+rVV10": 1.35, "CCSD(T) on a cluster": 1.75, "HSE06-D3(BJ)": 1.68, "rev-vdW-DF2": 1.35, "RPBE": 2.23, "ωB97M-V on a cluster": 1.62}, {"member": "amorphous Si₃N₄ with 4.3 F and 4.3 NH per nm²; site 1; (*N)₃SiF; bond to *N (a back bond)", "note": "Its own record lists a doubt. Its adsorbed state has a molecule bonded to another atom than the reacting one, and a rise from there includes any release of that. Its path starts from an adduct with the surface, whose forming wasn't followed.", "r²SCAN+rVV10": 0.52, "HSE06-D3(BJ)": 0.77, "rev-vdW-DF2": 0.55, "RPBE": 1.53}, {"member": "amorphous Si₃N₄ with 4.3 F and 4.3 NH per nm²; site 2; (*N)₂(*NH)SiF; bond to *NH (a back bond)", "note": "Its own record lists a doubt. Its path passes a lower adduct in which the bond stays as a dative one (intermediate 1, 0.31 eV below the product in r²SCAN+rVV10), and like steps that are written as additions stop at that adduct.", "r²SCAN+rVV10": 1.38, "HSE06-D3(BJ)": 1.65, "rev-vdW-DF2": 1.37, "RPBE": 2.32}, {"member": "α-cristobalite SiO₂(101) with 4.9 F per nm²; site 1; (*O)₃SiF; bond to *O (a back bond)", "r²SCAN+rVV10": 1.56, "CCSD(T) on a cluster": 1.97, "HSE06-D3(BJ)": 1.9, "rev-vdW-DF2": 1.55, "RPBE": 2.35, "ωB97M-V on a cluster": 1.85}, {"member": "α-cristobalite SiO₂(101) with 4.9 single silanols per nm²; site 1; (*O)₃SiF; bond to *O (a back bond)", "r²SCAN+rVV10": 1.42, "CCSD(T) on a cluster": 1.77, "HSE06-D3(BJ)": 1.7, "rev-vdW-DF2": 1.42, "RPBE": 2.17, "ωB97M-V on a cluster": 1.63}, {"member": "β-Si₃N₄(0001) with 6.0 F and 6.0 NH per nm²; site 1; (*N)₂(*NH)SiF; bond to *NH (a back bond)", "note": "Its own record lists a doubt.", "r²SCAN+rVV10": 2.14, "HSE06-D3(BJ)": 2.51, "rev-vdW-DF2": 2.2, "RPBE": 3.29, "ωB97M-V on a cluster": 2.48}], "agreement": {"margin": 0.03, "all methods but CCSD(T) on a cluster and RPBE and ωB97M-V on a cluster": {"on_each_member's_sign": {"agree": 7, "disagree": 0}, "on_each_pair's_order": {"agree": 16, "disagree": 0, "too_close_to_tell": 5}}, "all methods": {"on_each_member's_sign": {"agree": 7, "disagree": 0}, "on_each_pair's_order": {"agree": 14, "disagree": 3, "too_close_to_tell": 4}}, "HSE06-D3(BJ) against r²SCAN+rVV10": {"on_each_member's_sign": {"agree": 7, "disagree": 0}, "on_each_pair's_order": {"agree": 16, "disagree": 0, "too_close_to_tell": 5}, "mean_difference": 0.309, "mean_absolute_difference_as_percent_of_the_mean_size": 22.2, "mean_absolute_difference_in_changes_between_members_as_percent_of_their_mean_size": 10.3}, "rev-vdW-DF2 against r²SCAN+rVV10": {"on_each_member's_sign": {"agree": 7, "disagree": 0}, "on_each_pair's_order": {"agree": 18, "disagree": 0, "too_close_to_tell": 3}, "mean_difference": 0.00857, "mean_absolute_difference_as_percent_of_the_mean_size": 1.2, "mean_absolute_difference_in_changes_between_members_as_percent_of_their_mean_size": 5.6}, "RPBE against r²SCAN+rVV10": {"on_each_member's_sign": {"agree": 7, "disagree": 0}, "on_each_pair's_order": {"agree": 14, "disagree": 3, "too_close_to_tell": 4}, "mean_difference": 0.921, "mean_absolute_difference_as_percent_of_the_mean_size": 66.2, "mean_absolute_difference_in_changes_between_members_as_percent_of_their_mean_size": 31.9}, "ωB97M-V on a cluster against r²SCAN+rVV10": {"on_each_member's_sign": {"agree": 5, "disagree": 0}, "on_each_pair's_order": {"agree": 7, "disagree": 0, "too_close_to_tell": 3}, "mean_difference": 0.272, "mean_absolute_difference_as_percent_of_the_mean_size": 17.3, "mean_absolute_difference_in_changes_between_members_as_percent_of_their_mean_size": 16.9}, "CCSD(T) on a cluster against r²SCAN+rVV10": {"on_each_member's_sign": {"agree": 4, "disagree": 0}, "on_each_pair's_order": {"agree": 3, "disagree": 0, "too_close_to_tell": 3}, "mean_difference": 0.385, "mean_absolute_difference_as_percent_of_the_mean_size": 27.0, "mean_absolute_difference_in_changes_between_members_as_percent_of_their_mean_size": 29.4}}}, {"quantity": "the adsorption energy, in eV", "methods_and_checks": [{"for": ["amorphous SiO₂ with 4.1 F per nm²; site 1; (*O)₃SiF; bond to *O (a back bond)", "amorphous SiO₂ with 4.1 OH per nm²; site 1; (*O)₃SiF; bond to *O (a back bond)", "α-cristobalite SiO₂(101) with 4.9 F per nm²; site 1; (*O)₃SiF; bond to *O (a back bond)", "α-cristobalite SiO₂(101) with 4.9 single silanols per nm²; site 1; (*O)₃SiF; bond to *O (a back bond)", "β-Si₃N₄(0001) with 6.0 F and 6.0 NH per nm²; site 1; (*N)₂(*NH)SiF; bond to *NH (a back bond)"], "about": "Plane-wave PAW DFT on slabs in VASP 6.6.1, with no zero-point terms. A learned potential proposed the structures, r²SCAN+rVV10 converged them, and any other method is a single point on those. Where 17 saddles from the same search were set against experiments, mostly for small molecules on silicon and metals, r²SCAN+rVV10's energy from the gas was off by 0.38 eV on average (70% of their mean size), and too low in 16. Against seven measured activation energies of eliminations from silanes, halodisilanes and germanes in the gas, r²SCAN+rVV10 with zero-point terms was off by 0.18 eV on average (8%), and missed our mark on the changes between like reactions (0.28 eV off, or about 100% of their mean size). On those molecules ωB97M-V (7%) and CCSD(T) (5%) met our marks. The highest step of one atom's removal didn't predict the measured activation energies of eight whole etches of Si and SiO₂, and missed our mark. Three of those, all by halogens or their atoms, had a stage for which no path to a stable product was found, and the other five were off by 0.8 eV on average (about 80%). These checks, and any counts of repeated searches, are from calculations in our DFT code, another code. The quickest 26 of 28 steps that were searched afresh in both codes had the same sort of outcome, though in one a search found only a part of the path. Their r²SCAN+rVV10 barriers and other energies differed by a mean 0.018 eV (under 2%), and by at most 0.05 eV but for two reaction energies (0.13 and 0.28 eV), whose searches probably found different products. The other 2 weren't compared. RPBE has no dispersion term, so can put a state that dispersion binds, as it does a large adsorbed molecule, far too high. The methods' agreement is therefore also counted without it. A value “on a cluster” is a hybrid's on the slab, corrected to the named method on a cluster that is cut from it, and so isn't independent of that hybrid's."}, {"for": ["amorphous Si₃N₄ with 4.3 F and 4.3 NH per nm²; site 1; (*N)₃SiF; bond to *N (a back bond)", "amorphous Si₃N₄ with 4.3 F and 4.3 NH per nm²; site 2; (*N)₂(*NH)SiF; bond to *NH (a back bond)"], "about": "Plane-wave PAW DFT on slabs in VASP 6.6.1, with no zero-point terms. A learned potential proposed the structures, r²SCAN+rVV10 converged them, and any other method is a single point on those. Where 17 saddles from the same search were set against experiments, mostly for small molecules on silicon and metals, r²SCAN+rVV10's energy from the gas was off by 0.38 eV on average (70% of their mean size), and too low in 16. Against seven measured activation energies of eliminations from silanes, halodisilanes and germanes in the gas, r²SCAN+rVV10 with zero-point terms was off by 0.18 eV on average (8%), and missed our mark on the changes between like reactions (0.28 eV off, or about 100% of their mean size). On those molecules ωB97M-V (7%) and CCSD(T) (5%) met our marks. The highest step of one atom's removal didn't predict the measured activation energies of eight whole etches of Si and SiO₂, and missed our mark. Three of those, all by halogens or their atoms, had a stage for which no path to a stable product was found, and the other five were off by 0.8 eV on average (about 80%). These checks, and any counts of repeated searches, are from calculations in our DFT code, another code. The quickest 26 of 28 steps that were searched afresh in both codes had the same sort of outcome, though in one a search found only a part of the path. Their r²SCAN+rVV10 barriers and other energies differed by a mean 0.018 eV (under 2%), and by at most 0.05 eV but for two reaction energies (0.13 and 0.28 eV), whose searches probably found different products. The other 2 weren't compared. RPBE has no dispersion term, so can put a state that dispersion binds, as it does a large adsorbed molecule, far too high. The methods' agreement is therefore also counted without it."}], "members": [{"member": "amorphous SiO₂ with 4.1 F per nm²; site 1; (*O)₃SiF; bond to *O (a back bond)", "note": "Its own record lists a doubt.", "r²SCAN+rVV10": -0.41, "CCSD(T) on a cluster": -0.32, "HSE06-D3(BJ)": -0.29, "rev-vdW-DF2": -0.3, "RPBE": 0.42, "ωB97M-V on a cluster": -0.33}, {"member": "amorphous SiO₂ with 4.1 OH per nm²; site 1; (*O)₃SiF; bond to *O (a back bond)", "note": "Its own record lists a doubt. It counts from a form of the surface 0.24 eV below the prepared one.", "r²SCAN+rVV10": -0.51, "CCSD(T) on a cluster": -0.42, "HSE06-D3(BJ)": -0.4, "rev-vdW-DF2": -0.41, "RPBE": 0.2, "ωB97M-V on a cluster": -0.42}, {"member": "amorphous Si₃N₄ with 4.3 F and 4.3 NH per nm²; site 1; (*N)₃SiF; bond to *N (a back bond)", "note": "Its own record lists a doubt. Its adsorbed state has a molecule bonded to another atom than the reacting one, and a rise from there includes any release of that. Its path starts from an adduct with the surface, whose forming wasn't followed. The gas can also bind as an adduct, at -0.60 eV in r²SCAN+rVV10.", "r²SCAN+rVV10": -0.46}, {"member": "amorphous Si₃N₄ with 4.3 F and 4.3 NH per nm²; site 2; (*N)₂(*NH)SiF; bond to *NH (a back bond)", "note": "Its own record lists a doubt. Its path passes a lower adduct in which the bond stays as a dative one (intermediate 1, 0.31 eV below the product in r²SCAN+rVV10), and like steps that are written as additions stop at that adduct.", "r²SCAN+rVV10": -0.43, "HSE06-D3(BJ)": -0.36, "rev-vdW-DF2": -0.35, "RPBE": 0.08}, {"member": "α-cristobalite SiO₂(101) with 4.9 F per nm²; site 1; (*O)₃SiF; bond to *O (a back bond)", "r²SCAN+rVV10": -0.32, "CCSD(T) on a cluster": -0.24, "HSE06-D3(BJ)": -0.24, "rev-vdW-DF2": -0.24, "RPBE": 0.12, "ωB97M-V on a cluster": -0.25}, {"member": "α-cristobalite SiO₂(101) with 4.9 single silanols per nm²; site 1; (*O)₃SiF; bond to *O (a back bond)", "r²SCAN+rVV10": -0.49, "CCSD(T) on a cluster": -0.43, "HSE06-D3(BJ)": -0.43, "rev-vdW-DF2": -0.41, "RPBE": -0.03, "ωB97M-V on a cluster": -0.42}, {"member": "β-Si₃N₄(0001) with 6.0 F and 6.0 NH per nm²; site 1; (*N)₂(*NH)SiF; bond to *NH (a back bond)", "note": "Its own record lists a doubt.", "r²SCAN+rVV10": -0.38, "HSE06-D3(BJ)": -0.3, "rev-vdW-DF2": -0.29, "RPBE": 0.15, "ωB97M-V on a cluster": -0.29}], "agreement": {"margin": 0.03, "all methods but CCSD(T) on a cluster and RPBE and ωB97M-V on a cluster": {"on_each_member's_sign": {"agree": 6, "disagree": 0}, "on_each_pair's_order": {"agree": 12, "disagree": 0, "too_close_to_tell": 3}}, "all methods": {"on_each_member's_sign": {"agree": 0, "disagree": 5, "too_close_to_tell": 1}, "on_each_pair's_order": {"agree": 7, "disagree": 5, "too_close_to_tell": 3}}, "HSE06-D3(BJ) against r²SCAN+rVV10": {"on_each_member's_sign": {"agree": 6, "disagree": 0}, "on_each_pair's_order": {"agree": 12, "disagree": 0, "too_close_to_tell": 3}, "mean_difference": 0.0867, "mean_absolute_difference_as_percent_of_the_mean_size": 20.5, "mean_absolute_difference_in_changes_between_members_as_percent_of_their_mean_size": 32.3}, "rev-vdW-DF2 against r²SCAN+rVV10": {"on_each_member's_sign": {"agree": 6, "disagree": 0}, "on_each_pair's_order": {"agree": 12, "disagree": 0, "too_close_to_tell": 3}, "mean_difference": 0.09, "mean_absolute_difference_as_percent_of_the_mean_size": 21.3, "mean_absolute_difference_in_changes_between_members_as_percent_of_their_mean_size": 16.9}, "RPBE against r²SCAN+rVV10": {"on_each_member's_sign": {"agree": 0, "disagree": 5, "too_close_to_tell": 1}, "on_each_pair's_order": {"agree": 7, "disagree": 4, "too_close_to_tell": 4}, "mean_difference": 0.58, "mean_absolute_difference_as_percent_of_the_mean_size": 137.0, "mean_absolute_difference_in_changes_between_members_as_percent_of_their_mean_size": 209.2}, "ωB97M-V on a cluster against r²SCAN+rVV10": {"on_each_member's_sign": {"agree": 5, "disagree": 0}, "on_each_pair's_order": {"agree": 8, "disagree": 0, "too_close_to_tell": 2}, "mean_difference": 0.08, "mean_absolute_difference_as_percent_of_the_mean_size": 19.0, "mean_absolute_difference_in_changes_between_members_as_percent_of_their_mean_size": 12.2}, "CCSD(T) on a cluster against r²SCAN+rVV10": {"on_each_member's_sign": {"agree": 4, "disagree": 0}, "on_each_pair's_order": {"agree": 5, "disagree": 0, "too_close_to_tell": 1}, "mean_difference": 0.08, "mean_absolute_difference_as_percent_of_the_mean_size": 18.5, "mean_absolute_difference_in_changes_between_members_as_percent_of_their_mean_size": 15.4}}}, {"quantity": "the reaction energy, in eV", "methods_and_checks": [{"for": ["amorphous SiO₂ with 4.1 F per nm²; site 1; (*O)₃SiF; bond to *O (a back bond)", "amorphous SiO₂ with 4.1 OH per nm²; site 1; (*O)₃SiF; bond to *O (a back bond)", "α-cristobalite SiO₂(101) with 4.9 F per nm²; site 1; (*O)₃SiF; bond to *O (a back bond)", "α-cristobalite SiO₂(101) with 4.9 single silanols per nm²; site 1; (*O)₃SiF; bond to *O (a back bond)", "β-Si₃N₄(0001) with 6.0 F and 6.0 NH per nm²; site 1; (*N)₂(*NH)SiF; bond to *NH (a back bond)"], "about": "Plane-wave PAW DFT on slabs in VASP 6.6.1, with no zero-point terms. A learned potential proposed the structures, r²SCAN+rVV10 converged them, and any other method is a single point on those. Where 17 saddles from the same search were set against experiments, mostly for small molecules on silicon and metals, r²SCAN+rVV10's energy from the gas was off by 0.38 eV on average (70% of their mean size), and too low in 16. Against seven measured activation energies of eliminations from silanes, halodisilanes and germanes in the gas, r²SCAN+rVV10 with zero-point terms was off by 0.18 eV on average (8%), and missed our mark on the changes between like reactions (0.28 eV off, or about 100% of their mean size). On those molecules ωB97M-V (7%) and CCSD(T) (5%) met our marks. The highest step of one atom's removal didn't predict the measured activation energies of eight whole etches of Si and SiO₂, and missed our mark. Three of those, all by halogens or their atoms, had a stage for which no path to a stable product was found, and the other five were off by 0.8 eV on average (about 80%). These checks, and any counts of repeated searches, are from calculations in our DFT code, another code. The quickest 26 of 28 steps that were searched afresh in both codes had the same sort of outcome, though in one a search found only a part of the path. Their r²SCAN+rVV10 barriers and other energies differed by a mean 0.018 eV (under 2%), and by at most 0.05 eV but for two reaction energies (0.13 and 0.28 eV), whose searches probably found different products. The other 2 weren't compared. RPBE has no dispersion term, so can put a state that dispersion binds, as it does a large adsorbed molecule, far too high. The methods' agreement is therefore also counted without it. A value “on a cluster” is a hybrid's on the slab, corrected to the named method on a cluster that is cut from it, and so isn't independent of that hybrid's."}, {"for": ["amorphous Si₃N₄ with 4.3 F and 4.3 NH per nm²; site 1; (*N)₃SiF; bond to *N (a back bond)", "amorphous Si₃N₄ with 4.3 F and 4.3 NH per nm²; site 2; (*N)₂(*NH)SiF; bond to *NH (a back bond)"], "about": "Plane-wave PAW DFT on slabs in VASP 6.6.1, with no zero-point terms. A learned potential proposed the structures, r²SCAN+rVV10 converged them, and any other method is a single point on those. Where 17 saddles from the same search were set against experiments, mostly for small molecules on silicon and metals, r²SCAN+rVV10's energy from the gas was off by 0.38 eV on average (70% of their mean size), and too low in 16. Against seven measured activation energies of eliminations from silanes, halodisilanes and germanes in the gas, r²SCAN+rVV10 with zero-point terms was off by 0.18 eV on average (8%), and missed our mark on the changes between like reactions (0.28 eV off, or about 100% of their mean size). On those molecules ωB97M-V (7%) and CCSD(T) (5%) met our marks. The highest step of one atom's removal didn't predict the measured activation energies of eight whole etches of Si and SiO₂, and missed our mark. Three of those, all by halogens or their atoms, had a stage for which no path to a stable product was found, and the other five were off by 0.8 eV on average (about 80%). These checks, and any counts of repeated searches, are from calculations in our DFT code, another code. The quickest 26 of 28 steps that were searched afresh in both codes had the same sort of outcome, though in one a search found only a part of the path. Their r²SCAN+rVV10 barriers and other energies differed by a mean 0.018 eV (under 2%), and by at most 0.05 eV but for two reaction energies (0.13 and 0.28 eV), whose searches probably found different products. The other 2 weren't compared. RPBE has no dispersion term, so can put a state that dispersion binds, as it does a large adsorbed molecule, far too high. The methods' agreement is therefore also counted without it."}], "members": [{"member": "amorphous SiO₂ with 4.1 F per nm²; site 1; (*O)₃SiF; bond to *O (a back bond)", "note": "Its own record lists a doubt.", "r²SCAN+rVV10": -1.67, "CCSD(T) on a cluster": -1.65, "HSE06-D3(BJ)": -1.62, "rev-vdW-DF2": -1.58, "RPBE": -1.19, "ωB97M-V on a cluster": -1.62}, {"member": "amorphous SiO₂ with 4.1 OH per nm²; site 1; (*O)₃SiF; bond to *O (a back bond)", "note": "Its own record lists a doubt. It counts from a form of the surface 0.24 eV below the prepared one.", "r²SCAN+rVV10": -1.76, "CCSD(T) on a cluster": -1.7, "HSE06-D3(BJ)": -1.66, "rev-vdW-DF2": -1.63, "RPBE": -1.19, "ωB97M-V on a cluster": -1.67}, {"member": "amorphous Si₃N₄ with 4.3 F and 4.3 NH per nm²; site 1; (*N)₃SiF; bond to *N (a back bond)", "note": "Its own record lists a doubt. Its adsorbed state has a molecule bonded to another atom than the reacting one, and a rise from there includes any release of that. Its path starts from an adduct with the surface, whose forming wasn't followed. It's to the lowest product found. The path's own is -1.40 eV in r²SCAN+rVV10.", "r²SCAN+rVV10": -1.5, "HSE06-D3(BJ)": -1.31, "rev-vdW-DF2": -1.22, "RPBE": -0.37}, {"member": "amorphous Si₃N₄ with 4.3 F and 4.3 NH per nm²; site 2; (*N)₂(*NH)SiF; bond to *NH (a back bond)", "note": "Other bonds changed too, so its value isn't this step's. Its path passes a lower adduct in which the bond stays as a dative one (intermediate 1, 0.31 eV below the product in r²SCAN+rVV10), and like steps that are written as additions stop at that adduct."}, {"member": "α-cristobalite SiO₂(101) with 4.9 F per nm²; site 1; (*O)₃SiF; bond to *O (a back bond)", "note": "It's to the lowest product found. The path's own is +0.15 eV in r²SCAN+rVV10.", "r²SCAN+rVV10": 0.1, "HSE06-D3(BJ)": 0.31, "rev-vdW-DF2": 0.28, "RPBE": 1.06}, {"member": "α-cristobalite SiO₂(101) with 4.9 single silanols per nm²; site 1; (*O)₃SiF; bond to *O (a back bond)", "note": "It's to the lowest product found. The path's own is -0.01 eV in r²SCAN+rVV10.", "r²SCAN+rVV10": -0.22, "HSE06-D3(BJ)": -0.05, "rev-vdW-DF2": -0.01, "RPBE": 0.77}, {"member": "β-Si₃N₄(0001) with 6.0 F and 6.0 NH per nm²; site 1; (*N)₂(*NH)SiF; bond to *NH (a back bond)", "note": "Its own record lists a doubt. It's to the lowest product found. The path's own is +1.54 eV in r²SCAN+rVV10.", "r²SCAN+rVV10": 0.61, "HSE06-D3(BJ)": 0.87, "rev-vdW-DF2": 0.79, "RPBE": 1.97}], "agreement": {"margin": 0.03, "all methods but CCSD(T) on a cluster and RPBE and ωB97M-V on a cluster": {"on_each_member's_sign": {"agree": 5, "disagree": 0, "too_close_to_tell": 1}, "on_each_pair's_order": {"agree": 15, "disagree": 0}}, "all methods": {"on_each_member's_sign": {"agree": 5, "disagree": 1}, "on_each_pair's_order": {"agree": 14, "disagree": 0, "too_close_to_tell": 1}}, "HSE06-D3(BJ) against r²SCAN+rVV10": {"on_each_member's_sign": {"agree": 6, "disagree": 0}, "on_each_pair's_order": {"agree": 15, "disagree": 0}, "mean_difference": 0.163, "mean_absolute_difference_as_percent_of_the_mean_size": 16.7, "mean_absolute_difference_in_changes_between_members_as_percent_of_their_mean_size": 7.6}, "rev-vdW-DF2 against r²SCAN+rVV10": {"on_each_member's_sign": {"agree": 5, "disagree": 0, "too_close_to_tell": 1}, "on_each_pair's_order": {"agree": 15, "disagree": 0}, "mean_difference": 0.178, "mean_absolute_difference_as_percent_of_the_mean_size": 18.3, "mean_absolute_difference_in_changes_between_members_as_percent_of_their_mean_size": 6.5}, "RPBE against r²SCAN+rVV10": {"on_each_member's_sign": {"agree": 5, "disagree": 1}, "on_each_pair's_order": {"agree": 14, "disagree": 0, "too_close_to_tell": 1}, "mean_difference": 0.915, "mean_absolute_difference_as_percent_of_the_mean_size": 93.7, "mean_absolute_difference_in_changes_between_members_as_percent_of_their_mean_size": 33.1}, "CCSD(T) on a cluster against r²SCAN+rVV10": {"on_each_member's_sign": {"agree": 2, "disagree": 0}, "on_each_pair's_order": {"agree": 1, "disagree": 0}, "mean_difference": 0.04, "mean_absolute_difference_as_percent_of_the_mean_size": 2.3, "mean_absolute_difference_in_changes_between_members_as_percent_of_their_mean_size": 44.4}, "ωB97M-V on a cluster against r²SCAN+rVV10": {"on_each_member's_sign": {"agree": 2, "disagree": 0}, "on_each_pair's_order": {"agree": 1, "disagree": 0}, "mean_difference": 0.07, "mean_absolute_difference_as_percent_of_the_mean_size": 4.1, "mean_absolute_difference_in_changes_between_members_as_percent_of_their_mean_size": 44.4}}}]}